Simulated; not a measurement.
{"material": "amorphous Ca₂Sc₂O₅ on SiGe", "family": "amorphous insulators on silicon, germanium and other cubic channels", "design": {"channel": "SiGe", "host": "Ca", "guest": "Sc", "share": 0.5, "nitrogen": 0}, "what": "one cell of amorphous Ca₂Sc₂O₅", "formula": "Ca24Sc24O60", "method": "Quenched from the melt with the learned potential PET-MAD, which also gave the vibrations, and relaxed with its cell in r²SCAN (our DFT code). The gap with vibrations is from one snapshot, so its difference from the gap at rest is noisy. A gap is at Γ. It passes over one filled level for every 20 anions, and up to as many empty ones that are spread over fewer than ten atoms. Our DFT code is version 0.2.0, and VASP is version 6.6.1, in our patched build r10. PET-MAD gives forces in two ways, as the gradient of its energy and by a quicker direct prediction, which needn't agree with it. This cell was quenched with the gradient, and the glasses in the method's own check against measurements with the direct forces. The optical permittivity is from r²SCAN in VASP.", "check_against_measurements": {"summary": "This method failed its check, against internal photoemission from one group on 12 channels and photoemission from seven groups on silicon. Between channels, a change in the insulator's conduction edge over the channel's valence edge was 0.68 eV off (root mean square), where 0.5 was allowed and predicting no change gives 0.70. A change of insulator was 0.69 eV off for electrons, against 0.64, and 0.87 for holes, against 0.92. Without silica, both were about twice as far off as predicting no change. Against internal photoemission, the conduction edges of insulators other than silica lay 0.5 eV too low on silicon, on average, and 0.5 eV too high on germanium. Barriers for holes were 0.7 eV too high on average, and Al₂O₃'s and HfO₂'s on silicon 0.9 to 2.3 eV too high. Nine of the alloy channels weren't compared, SiGe among them. The channel's gap, which the barrier for electrons subtracts, is unchecked, as are the density, the permittivity and the bonds.", "properties": {}}, "caveats": ["By our own rule, a cell is partly crystallised if its cations' strongest Bragg peak is over half a perfect crystal's. Glassy ones have 0.15 to 0.4 of it, and some lie between.", "The hybrid's gaps of these glasses can miss those of real films by about 2 eV either way. Silica's is 9.9 eV against a measured 8.9 (Afanas'ev and Stesmans, 2000)."], "quench_ps": 13.8, "partly_crystallised": false, "density_g_cm3": 3.225, "optical_permittivity_zz": 3.599, "gap_ev": {"r2scan": 4.015, "hse06": 4.996, "dielectric_dependent_pbe0": 5.979, "dielectric_dependent_pbe0_with_vibrations": 5.771}, "cations": {"Ca": {"anions_around": 5.667, "median_bond_angstrom": 2.362}, "Sc": {"anions_around": 5.458, "median_bond_angstrom": 2.093}}, "largest_force_left_ev_angstrom": 0.021, "structure_from_learned_potential": {"lattice_angstrom": [[11.59, 0.0, 0.0], [0.0, 11.59, 0.0], [0.0, 0.0, 11.59]], "sites_fractional": [["O", 0.8417, 0.3909, 0.9319], ["O", 0.0329, 0.4912, 0.434], ["Ca", 0.2462, 0.3632, 0.8425], ["O", 0.076, 0.5069, 0.1951], ["O", 0.4166, 0.8345, 0.1789], ["Sc", 0.3177, 0.1673, 0.0877], ["O", 0.3954, 0.9503, 0.7245], ["Sc", 0.4371, 0.3332, 0.6475], ["O", 0.2201, 0.3571, 0.3391], ["Ca", 0.541, 0.2209, 0.8724], ["O", 0.8784, 0.7899, 0.2983], ["Sc", 0.9529, 0.4117, 0.2996], ["O", 0.6407, 0.9285, 0.2523], ["Sc", 0.8014, 0.8973, 0.1902], ["O", 0.9524, 0.8275, 0.7984], ["Sc", 0.3113, 0.7938, 0.7401], ["O", 0.7325, 0.1343, 0.4948], ["Sc", 0.1665, 0.5629, 0.3497], ["Sc", 0.7062, 0.4622, 0.3342], ["O", 0.387, 0.2168, 0.5118], ["O", 0.6596, 0.1579, 0.1368], ["O", 0.1285, 0.0346, 0.2462], ["Sc", 0.4551, 0.6607, 0.2345], ["Ca", 0.1416, 0.3504, 0.5224], ["Sc", 0.9035, 0.2497, 0.82], ["Ca", 0.8389, 0.9909, 0.8959], ["O", 0.3073, 0.9571, 0.4212], ["Sc", 0.2322, 0.4065, 0.1654], ["Sc", 0.5522, 0.0251, 0.1355], ["O", 0.2327, 0.0267, 0.0241], ["Ca", 0.011, 0.4419, 0.0108], ["Ca", 0.9302, 0.1573, 0.5378], ["Sc", 0.9765, 0.6682, 0.2009], ["Ca", 0.2104, 0.8826, 0.1489], ["Ca", 0.4976, 0.8007, 0.9969], ["O", 0.8875, 0.0354, 0.2482], ["O", 0.2404, 0.4754, 0.0013], ["O", 0.2661, 0.5774, 0.4887], ["O", 0.2694, 0.3914, 0.6548], ["Ca", 0.8721, 0.641, 0.4606], ["O", 0.4806, 0.4778, 0.5641], ["O", 0.5274, 0.624, 0.0724], ["Sc", 0.0142, 0.1308, 0.1559], ["Ca", 0.5468, 0.8719, 0.6347], ["O", 0.9137, 0.1009, 0.7337], ["O", 0.1642, 0.2452, 0.1023], ["O", 0.0224, 0.6027, 0.8684], ["Ca", 0.0367, 0.965, 0.6791], ["Ca", 0.2684, 0.7739, 0.4695], ["O", 0.4642, 0.752, 0.3987], ["Ca", 0.7113, 0.5395, 0.0289], ["O", 0.8366, 0.3354, 0.4017], ["O", 0.4971, 0.0036, 0.9753], ["Ca", 0.7437, 0.9291, 0.4484], ["O", 0.1226, 0.1533, 0.5166], ["O", 0.6919, 0.757, 0.5558], ["O", 0.7122, 0.5286, 0.4999], ["O", 0.1872, 0.0473, 0.786], ["Sc", 0.7943, 0.7696, 0.7127], ["Ca", 0.4052, 0.4187, 0.3844], ["O", 0.9771, 0.0951, 0.9911], ["Sc", 0.0614, 0.6984, 0.7253], ["O", 0.3928, 0.3313, 0.1448], ["O", 0.851, 0.5486, 0.2904], ["Sc", 0.1273, 0.1356, 0.9196], ["O", 0.4433, 0.3876, 0.81], ["Ca", 0.7223, 0.0968, 0.6934], ["Ca", 0.023, 0.918, 0.364], ["O", 0.7058, 0.915, 0.7464], ["Sc", 0.5692, 0.6292, 0.5004], ["Sc", 0.4562, 0.915, 0.3449], ["O", 0.8846, 0.6052, 0.0686], ["O", 0.9225, 0.6525, 0.6437], ["Ca", 0.2459, 0.1428, 0.3585], ["O", 0.5766, 0.2238, 0.6542], ["Ca", 0.7737, 0.1886, 0.2995], ["Ca", 0.7229, 0.3468, 0.5615], ["O", 0.5954, 0.3446, 0.0056], ["Ca", 0.8691, 0.5106, 0.77], ["O", 0.34, 0.19, 0.9159], ["Ca", 0.1945, 0.657, 0.9623], ["O", 0.1195, 0.7301, 0.3302], ["O", 0.7444, 0.1747, 0.8872], ["O", 0.5542, 0.5522, 0.3327], ["O", 0.2322, 0.6338, 0.7635], ["Sc", 0.5516, 0.1607, 0.4819], ["O", 0.0611, 0.7597, 0.0735], ["O", 0.1694, 0.8205, 0.6393], ["Sc", 0.3394, 0.0027, 0.8847], ["O", 0.3187, 0.5566, 0.2415], ["O", 0.4294, 0.7109, 0.6408], ["O", 0.3218, 0.8146, 0.9135], ["O", 0.8694, 0.3333, 0.6772], ["Sc", 0.5582, 0.2948, 0.1804], ["O", 0.921, 0.9564, 0.52], ["O", 0.0671, 0.2924, 0.8656], ["Ca", 0.4416, 0.4641, 0.9916], ["O", 0.7703, 0.6625, 0.8467], ["O", 0.7069, 0.3892, 0.1781], ["Ca", 0.2824, 0.0634, 0.6029], ["O", 0.9179, 0.278, 0.1697], ["O", 0.4255, 0.0995, 0.221], ["O", 0.8075, 0.8547, 0.0282], ["Sc", 0.7613, 0.2774, 0.0359], ["O", 0.5472, 0.9894, 0.4786], ["Sc", 0.3326, 0.556, 0.6398], ["Sc", 0.9147, 0.7281, 0.9547], ["O", 0.5831, 0.2955, 0.3605]]}, "structure_after_r2scan": {"lattice_angstrom": [[11.505, 0.058, 0.064], [0.058, 11.407, 0.038], [0.064, 0.038, 11.774]], "sites_fractional": [["O", 0.8392, 0.3852, 0.937], ["O", 0.0336, 0.5002, 0.4323], ["Ca", 0.2426, 0.3766, 0.8407], ["O", 0.0774, 0.5119, 0.197], ["O", 0.4354, 0.8453, 0.1745], ["Sc", 0.3114, 0.167, 0.0852], ["O", 0.3942, 0.9525, 0.7265], ["Sc", 0.4375, 0.3337, 0.6494], ["O", 0.2193, 0.3611, 0.3373], ["Ca", 0.5364, 0.2135, 0.8722], ["O", 0.8786, 0.7918, 0.2988], ["Sc", 0.9586, 0.4111, 0.3023], ["O", 0.6435, 0.9316, 0.2647], ["Sc", 0.8007, 0.9019, 0.1921], ["O", 0.9488, 0.8259, 0.7989], ["Sc", 0.3097, 0.7941, 0.7401], ["O", 0.7346, 0.1357, 0.4963], ["Sc", 0.1701, 0.5706, 0.346], ["Sc", 0.7053, 0.4572, 0.3298], ["O", 0.3879, 0.2221, 0.5119], ["O", 0.6638, 0.1418, 0.1371], ["O", 0.1361, 0.0406, 0.2441], ["Sc", 0.4612, 0.6631, 0.2309], ["Ca", 0.1452, 0.3586, 0.5203], ["Sc", 0.9011, 0.2471, 0.8226], ["Ca", 0.8358, 0.9894, 0.8965], ["O", 0.3125, 0.9631, 0.4243], ["Sc", 0.2343, 0.4115, 0.1652], ["Sc", 0.546, 0.0102, 0.1353], ["O", 0.2235, 0.0246, 0.0233], ["Ca", 0.0095, 0.4294, 0.0195], ["Ca", 0.9308, 0.1625, 0.5393], ["Sc", 0.972, 0.6675, 0.1989], ["Ca", 0.2099, 0.8804, 0.1528], ["Ca", 0.5065, 0.7965, 0.9862], ["O", 0.8937, 0.0368, 0.2451], ["O", 0.2423, 0.4796, 0.0033], ["O", 0.2664, 0.5767, 0.4863], ["O", 0.2687, 0.3926, 0.655], ["Ca", 0.8739, 0.6356, 0.4627], ["O", 0.4827, 0.479, 0.5639], ["O", 0.5303, 0.6223, 0.071], ["Sc", 0.018, 0.134, 0.1508], ["Ca", 0.5473, 0.8733, 0.6388], ["O", 0.9134, 0.0991, 0.7343], ["O", 0.1601, 0.2531, 0.0994], ["O", 0.0212, 0.6018, 0.8709], ["Ca", 0.0354, 0.9633, 0.6775], ["Ca", 0.2695, 0.7784, 0.4711], ["O", 0.463, 0.7515, 0.3956], ["Ca", 0.712, 0.5309, 0.0331], ["O", 0.8422, 0.3325, 0.404], ["O", 0.4924, 0.0074, 0.9745], ["Ca", 0.7466, 0.9266, 0.4501], ["O", 0.124, 0.1585, 0.516], ["O", 0.6919, 0.7558, 0.5596], ["O", 0.712, 0.5275, 0.4927], ["O", 0.1839, 0.0432, 0.7854], ["Sc", 0.7919, 0.7654, 0.7159], ["Ca", 0.4072, 0.4194, 0.3852], ["O", 0.9683, 0.1097, 0.9864], ["Sc", 0.0595, 0.6956, 0.7277], ["O", 0.3908, 0.3297, 0.1423], ["O", 0.8504, 0.5468, 0.2884], ["Sc", 0.1266, 0.1387, 0.9136], ["O", 0.4436, 0.3874, 0.8101], ["Ca", 0.7239, 0.0966, 0.693], ["Ca", 0.0237, 0.9229, 0.3602], ["O", 0.7036, 0.9136, 0.7503], ["Sc", 0.5696, 0.6302, 0.497], ["Sc", 0.4641, 0.9168, 0.3498], ["O", 0.8831, 0.6019, 0.0693], ["O", 0.9215, 0.6477, 0.6466], ["Ca", 0.2489, 0.1471, 0.3591], ["O", 0.5761, 0.2218, 0.6539], ["Ca", 0.776, 0.1884, 0.298], ["Ca", 0.7234, 0.349, 0.5612], ["O", 0.5915, 0.3316, 0.0088], ["Ca", 0.8703, 0.5065, 0.7783], ["O", 0.3276, 0.191, 0.9145], ["Ca", 0.1912, 0.6596, 0.9612], ["O", 0.1292, 0.7418, 0.324], ["O", 0.7386, 0.1703, 0.8835], ["O", 0.5555, 0.5529, 0.3303], ["O", 0.2332, 0.6301, 0.7657], ["Sc", 0.5547, 0.1614, 0.4846], ["O", 0.0552, 0.763, 0.0718], ["O", 0.1688, 0.8178, 0.6403], ["Sc", 0.3356, 0.9999, 0.8858], ["O", 0.3218, 0.5612, 0.2392], ["O", 0.426, 0.7142, 0.6356], ["O", 0.3257, 0.8115, 0.9125], ["O", 0.8636, 0.3327, 0.6812], ["Sc", 0.5534, 0.2779, 0.1816], ["O", 0.9247, 0.9577, 0.5189], ["O", 0.0661, 0.2981, 0.8608], ["Ca", 0.4432, 0.4605, 0.9922], ["O", 0.7662, 0.66, 0.8507], ["O", 0.7045, 0.3765, 0.1785], ["Ca", 0.2825, 0.0676, 0.6026], ["O", 0.9248, 0.2822, 0.1747], ["O", 0.4295, 0.1071, 0.215], ["O", 0.7988, 0.8556, 0.0318], ["Sc", 0.7557, 0.2642, 0.0345], ["O", 0.5502, 0.9877, 0.4836], ["Sc", 0.332, 0.558, 0.6362], ["Sc", 0.9107, 0.7273, 0.9569], ["O", 0.5828, 0.292, 0.3589]]}, "run_times": ["r²SCAN and HSE06 on the channel's crystal in our DFT code (8 atoms): 40 s on 16 vCPUs (AMD EPYC).", "melt and quench of the insulator on the channel with PET-MAD, 10 runs (230 atoms): 980 to 1,509 s each on 16 vCPUs (AMD EPYC, Intel Xeon).", "r²SCAN relaxation of the stack in our DFT code, 10 runs (230 atoms): 177 to 952 s each on 16 vCPUs (AMD EPYC, Intel Xeon).", "melt, quench and vibrations of the glass with PET-MAD, on its energy's gradient, 6 runs (108 atoms): 1,648 to 3,803 s each on 4 vCPUs (AMD EPYC, Intel Xeon).", "r²SCAN relaxation of the glass in our DFT code, 6 runs (108 atoms): 116 to 347 s each on 16 vCPUs (AMD EPYC, Intel Xeon).", "levels of the glass in our DFT code, once with HSE06 and twice with dielectric-dependent PBE0, 6 runs (108 atoms): 269 to 684 s each on 16 vCPUs (AMD EPYC, Intel Xeon)."]}